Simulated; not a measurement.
{"formula": "CrHfTe4", "space_group": "P2/m", "property": "electric field gradients and quadrupole couplings", "method": {"name": "r²SCAN+rVV10", "program": "dft", "known_error": "In our tests on 74 crystals, none a known magnet or with a U, 83 quadrupole couplings lay typically 10% from the measured ones, but small ones can be far off, and in four salts with nearly degenerate d orbitals Fe's Mössbauer splittings were mostly 1.6 to 3 times too large."}, "notes": ["The gradients are for atoms at rest. Vzz is the tensor's principal value of largest size. A coupling is the size of eQVzz/h, for the isotope's tabulated quadrupole moment Q (Stone, IAEA, INDC(NDS)-0833, 2021). A site's number counts its element's sites in the structure's order.", "Spin–orbit coupling is left out, which can move the gradients at and beside Hf and Te. In our tests it moved some heavy elements' by next to nothing, and Bi's in Bi₂Se₃ by over half.", "The gradients are those of the magnetic state, whose order, uneven filling of the orbitals or slight distortion can give a site a gradient or an asymmetry that the structure's symmetry forbids. Where it makes a site's atoms differ, the largest is given. An NQR line leaves out the hyperfine field of that order, which would split it.", "The remaining notes are on the crystal's structure and ground state.", "r²SCAN+rVV10 can give a metal moments that are too large, or that the real one lacks, and can choose the wrong order."], "caution": "Some of these results are doubtful; see the notes after them.", "values": {"sites": {"Cr": {"Vzz_1e21_V_per_m2": 1.81, "asymmetry": 0.54, "Vzz_axis": "along a", "isotope": "53Cr", "quadrupole_coupling_size_MHz": 6.55, "highest_NQR_line_MHz": 3.43}, "Hf": {"Vzz_1e21_V_per_m2": -8.82, "asymmetry": 0.49, "isotope": "177Hf", "quadrupole_coupling_size_MHz": 718, "highest_NQR_line_MHz": 150}, "Te1": {"Vzz_1e21_V_per_m2": 13.6, "asymmetry": 0.41}, "Te2": {"Vzz_1e21_V_per_m2": -12.7, "asymmetry": 0.21}}}, "structure": {"cell": {"a": 6.657, "b": 3.909, "c": 6.564, "beta": 90.5}, "sites": [["Cr", "1a", 0, 0, 0], ["Hf", "1e", 0.5, 0.5, 0], ["Te", "2m", 0.3222, 0, 0.7358], ["Te", "2n", 0.1532, 0.5, 0.2487]], "relaxed_in": "r²SCAN+rVV10", "starting_structure": "a calculated one, made by putting other elements into a structure from the Materials Project or the Crystallography Open Database and relaxing it with the learned potential PET-OMat"}, "ground_state": {"method": "r²SCAN+rVV10", "program": "dft", "energy_above_hull_meV_per_atom": 31, "magnetic_order": "ferromagnetic", "kind_of_order_is_decided_in_this_method": false}, "notes_on_the_results": {"notes": ["By Löwdin's projections, Cr's d orbitals hold 4.91 electrons, and dxy + dx²−y² − (dxz + dyz)/2 − dz² is +0.02, with z along the axis of Vzz. These counts move charge from anions to cations, so they compare only between sites with like neighbours, and to about 0.03 electron. A positive imbalance makes Vzz more positive, but uneven p orbitals, which aren't counted, often outweigh it.", "At Hf, Te1 and Te2, a coarser mesh of k-points may change the gradient by up to a quarter, or by 0.04 × 10²¹ V/m² where it is small.", "The remaining notes are on the crystal's structure and ground state.", "The magnetic order is undecided, since the lowest states are too close to rank with confidence."]}, "run_times": {"this_property": ["r²SCAN+rVV10 single point with electric field gradients, 2 runs (6 atoms, spin-polarised): 72 s (1,078 k-points) and 2.3 min (2,268 k-points) on 16 vCPUs (AMD EPYC).", "r²SCAN+rVV10 single point (6 atoms, 512 k-points, spin-polarised): 51 s on 16 vCPUs (AMD EPYC).", "Together these used 70 vCPU-minutes."]}}